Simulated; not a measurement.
{"formula": "Rb2PoBr2Cl4", "space_group": "I4/m", "property": "orbital make-up of the electronic states", "method": {"name": "r²SCAN+rVV10, with Löwdin's projections of the states", "program": "our DFT code", "known_error": "In our tests on 61 crystals, our DFT code and VASP agreed within 0.05 eV on a centre and 1 point on a share nine times in ten, but another choice of orbitals often changes a share by 10 to 60% of itself, and typically moves a centre by 0.1 eV, or by 0.3 for an early metal's d and 0.7 for a metal's p."}, "notes": ["Our DFT code projects the states on free atoms' orbitals, made orthogonal by Löwdin's method, and our own script averages over energy, so counts and shares are approximate.", "A shell's centre is the mean energy of the middle 80% of its filled states, over all its element's atoms, and its marks are the means around their 10% and 90% points. Its count includes its share of the bonds, so a formally empty shell has one too.", "Energies are from the valence-band top, and states are counted down to −17 eV. A shell may have gaps between its marks, so its centre is a mean and needn't be a level. Weight in a distant band can pull a mark far out, and the centre too.", "The shares of the highest filled and the lowest empty state are means over any states that are degenerate with them. Those within 0.3 eV can differ, since a flatter band nearby can outweigh that state.", "The rest of the states lies in shells that aren't named, such as most elements' outer s, or in no orbital, as between the atoms. Most metals' empty p shells aren't projected on, so their neighbours' counts and shares take in part of that weight.", "These states are calculated without spin–orbit coupling, which would split Br 4p, Po 6p and Rb 4p.", "The remaining notes are on the crystal's structure and ground state.", "Nearly all the compounds of Po from which the hull is built are copies of like elements' compounds, so a missing competing phase is likelier than usual.", "Without spin–orbit coupling, the gap in r²SCAN+rVV10 of a compound of Pb, Bi or Po can be far wider than the real one, as it is in PbTe and Bi₂Te₃.", "With spin–orbit coupling a gap in r²SCAN+rVV10 is usually too narrow, so it needn't be nearer the real one than the gap without."], "values": {"filled_shells": {"Rb 4p": {"electrons_per_atom": 6.0, "centre_eV": -9.14, "lower_mark_eV": -9.2, "upper_mark_eV": -9.1}, "Po 6p": {"electrons_per_atom": 2.5, "centre_eV": null, "lower_mark_eV": null, "upper_mark_eV": -3.8}, "Br 4p": {"electrons_per_atom": 5.5, "centre_eV": -1.27, "lower_mark_eV": -3.1, "upper_mark_eV": -0.5}, "Cl 3p": {"electrons_per_atom": 5.5, "centre_eV": -1.67, "lower_mark_eV": -3.6, "upper_mark_eV": -0.7}}, "shares_within_0.3_eV_of_the_valence_band_top_percent": {"Cl 3p": 49, "Br 4p": 40, "the rest": 11}, "shares_within_0.3_eV_of_the_conduction_band_bottom_percent": {"Po 6p": 54, "Br 4p": 26, "Cl 3p": 12, "the rest": 8}, "shares_of_the_highest_filled_state_percent": {"Br 4p": 48, "Cl 3p": 41, "the rest": 12}, "shares_of_the_lowest_empty_state_percent": {"Po 6p": 56, "Br 4p": 19, "Cl 3p": 15, "the rest": 9}}, "structure": {"cell": {"a": 7.284, "c": 10.787}, "sites": [["Rb", "4d", 0, 0.5, 0.25], ["Po", "2a", 0, 0, 0], ["Br", "4e", 0, 0, 0.2563], ["Cl", "8h", 0.2018, 0.2955, 0]], "relaxed_in": "r²SCAN+rVV10", "starting_structure": "a guess, made by putting other elements into another crystal's structure, with its cell estimated from like compounds, by learned potentials and a fit to DFT's volumes"}, "ground_state": {"method": "r²SCAN+rVV10", "program": "our DFT code", "energy_above_hull_meV_per_atom": 0, "magnetic_order": "none"}, "notes_on_the_results": {"notes": ["Part of Po 6p lies far down, among the s bands, which pull its lower mark down to −14.0 eV, and can pull its centre too, which comes out at −5.00 eV, so neither is given as a value.", "The highest energy at which Rb 4p holds most of the states is −9.03 eV, and the next band begins 4.60 eV above that."]}, "run_times": {"this_property": ["Our DFT code, r²SCAN+rVV10 single point with density of states (9 atoms, 5×5×5 k-mesh, 11×11×11 k-mesh for the density of states): 46 s on 16 vCPUs (Intel Xeon)."]}}